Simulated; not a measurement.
{"formula": "Y3Rh", "space_group": "Pnma", "property": "phonon-limited electrical resistivity", "method": {"name": "An attempt at harmonic phonons and their coupling to the electrons by linear response in r²SCAN, without spin–orbit coupling", "program": "dft", "known_error": "In our tests, several metals that have been made had an imaginary phonon in PBEsol, and of the 48 that didn't, three had one in r²SCAN."}, "notes": ["The run wasn't on the structure given, but on the one to which it relaxes again in r²SCAN without moments."], "caution": "The crystal's structure or ground state is in some doubt; see the notes after the results.", "values": {"resistivity_300K_microohm_cm": null}, "structure": {"cell": {"a": 7.149, "b": 9.6, "c": 6.356}, "sites": [["Y", "4c", 0.0392, 0.25, 0.1407], ["Y", "8d", 0.1726, 0.0652, 0.6749], ["Rh", "4c", 0.3807, 0.25, 0.9435]], "relaxed_in": "r²SCAN", "starting_structure": "a calculated one from the Materials Project"}, "ground_state": {"method": "r²SCAN", "program": "dft", "energy_above_hull_meV_per_atom": 0, "magnetic_order": "ferromagnetic"}, "notes_on_the_results": {"notes": ["No value is given. The ground state has moments, which a run in PBEsol didn't keep, and this calculation is of the crystal without them.", "In r²SCAN it has an imaginary harmonic phonon, of 1.3i meV at Γ, which is small enough to be an error of the meshes or the functional. In that phonon, Rh has 57% of the atoms' mean square displacement and Y 43%. That displacement is 57% along b and 37% along c. Of the mean square motion between Rh and its nearest neighbours (Y), 3% is along the bonds and the rest across them. There were 2 runs, in which the phonons' mesh, the k-points and the Fermi surface's mesh stood for supercells of the following widths. At 12, 36 and 95 Å, a calculated phonon was imaginary, at 1.3i meV. At 12, 48 and 95 Å, the same happened.", "The remaining notes are on the crystal's structure and ground state.", "DFT often gives a metal weak moments that the real one lacks, so this one's may not be real."]}, "run_times": {"this_property": ["r²SCAN single point (16 atoms, 24 k-points): 11 s on 4 vCPUs (Intel Xeon).", "r²SCAN single point (16 atoms, 240 k-points): 14 s on 16 vCPUs (Intel Xeon).", "r²SCAN relaxation (16 atoms, 96 k-points, 6 steps): 30 s on 16 vCPUs (Intel Xeon).", "r²SCAN DFPT electron–phonon coupling with its ground state, Boltzmann resistivity and Eliashberg equations, completed despite an imaginary phonon, 2 runs (16 atoms, 4-point q-mesh, 2,048-point fine k- and q-mesh): 92 min (256 k-points) and 94 min (108 k-points) on 60 vCPUs (AMD EPYC).", "Together these used 186 vCPU-hours."]}}